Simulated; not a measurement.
{"formula": "SrLaAuSe3", "space_group": "P2_1/m", "property": "effective masses", "method": {"name": "r²SCAN+rVV10 without spin–orbit coupling or phonons, as the bare bands' conductivity masses, averaged over each edge's carriers at 300 K", "program": "The DFT code and BoltzTraP2 26.3.1"}, "notes": ["A carrier's mass is the harmonic mean over directions.", "The distance to the next band is the least at one k-point, among the states within 0.1 eV of the edge.", "Spin–orbit coupling on its heavy atoms can change the masses markedly."], "caution": "Some of these results are doubtful; see the notes after them.", "structure": {"cell": {"a": 8.062, "b": 4.226, "c": 10.018, "beta": 103.92}, "sites": [["Sr", "2e", 0.2562, 0.25, 0.2966], ["La", "2e", 0.7035, 0.25, 0.1599], ["Au", "2e", 0.1081, 0.25, 0.586], ["Se", "2e", 0.0323, 0.25, 0.8274], ["Se", "2e", 0.5672, 0.25, 0.8534], ["Se", "2e", 0.7088, 0.25, 0.4618]], "relaxed_in": "r²SCAN+rVV10", "starting_structure": "a calculated one from the Open Quantum Materials Database"}, "values": {"electron_mass_mₑ": 0.29, "electron_masses_by_direction_mₑ": {"along b": 0.18, "at 17° from a": 0.27, "at 17° from the normal to the ab plane": 0.84}, "electron_density_of_states_mass_mₑ": 0.32, "effective_density_of_conduction_states_at_300_K_per_cm3": 4.5e+18, "conduction_bottom_at": "Γ", "distance_to_the_next_conduction_band_eV": 0.81, "hole_mass_mₑ": 0.49, "hole_masses_by_direction_mₑ": {"along b": 0.19, "along a": 1.3, "normal to the ab plane": 7.8}, "hole_density_of_states_mass_mₑ": 0.96, "effective_density_of_valence_states_at_300_K_per_cm3": 2.3e+19, "valence_top_at": "Γ", "distance_to_the_next_valence_band_eV": 0.55}, "ground_state": {"method": "r²SCAN+rVV10", "program": "dft", "energy_above_hull_meV_per_atom": 99, "magnetic_order": "none"}, "notes_on_the_results": {"notes": ["The gap of these bands, 0.44 eV, is well under HSE06's with spin–orbit coupling, 0.91, so a light band's mass is probably too light.", "The remaining notes are on the crystal's structure and ground state.", "Started from a learned potential's guess instead, DFT relaxes the crystal into another form, with space group P2_1/m and 27.81 Å³ per atom, which is 4 meV per atom lower.", "In r²SCAN+rVV10, a gap as narrow as this crystal's is often half the real one, or less."], "on_the_method": {"known_error": "These bands' gap is far from HSE06's, which our tests don't cover, and a light band's mass can then be off by a factor of two or more."}}, "run_times": {"this_property": ["r²SCAN+rVV10 single point with band energies, 6 runs (12 atoms, 72 k-points): from 9 s (bands at 50 k-points) to 44 s (bands at 127 k-points) on 16 vCPUs, summing to 2.6 min.", "BoltzTraP2, band interpolation and Boltzmann transport (12 atoms, 2 bands, 674 irreducible k-points): 24 s on 4 vCPUs (AMD EPYC).", "Together these used 43 vCPU-minutes."]}}